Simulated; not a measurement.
{"material": "amorphous La₄₇Hf₃₀Al₂₃ oxide", "family": "amorphous high-κ oxides", "design": {"base": "La", "second": "Hf", "second_percent": 30, "third": "Al", "third_percent": 23, "fourth": null, "fourth_percent": 0, "nitrogen": 0}, "nominal_atomic_percent": {"Al": 8.68, "Hf": 11.32, "La": 17.74, "O": 62.26}, "method": "The learned potential PET-MAD-S 1.6 cooled 6 melts of about 98 atoms (starting temperature 4300 to 4500 K) at 95 to 99 K/ps, with its pressure corrected to DFT's, to 45% of their starting temperature, and then to 300 K in a few ps. r²SCAN+rVV10 then relaxed each glass's atoms and volume at 0 K. Springs kept the hot anions from pairing. So fast a quench leaves more disorder than a real glass has, and the composition may really crystallise or unmix. VASP then calculated the cells in r²SCAN+rVV10 at one k-point, without spin. A cell counts as relaxed if no force is over 0.15 eV/Å. A learned potential proposes how the ions follow a strain or a field, and directions in which it slides are pinned. That can leave one cell's modulus a fifth too high. The moduli are Voigt's averages, an upper bound. Neighbours are counted within 1.32 times the cation's usual distance to its three nearest anions, and their means are over the cations. The mean bond length averages each kind of bond's median. The formation energy is from the elements' crystals and molecules, whose runs had their own cutoff and k-meshes, with no correction. The electrons' responses are plain r²SCAN's. The spectrum is of independent electrons on a finer mesh, with the empty bands raised by HSE06's shift. Tauc's line is fitted where α is 30,000 to 200,000 per cm, and no gap is given where it ends well below the cells' lowest transitions. The index is at 633 nm, from ε∞ in a finite field, with that spectrum's dispersion.", "check_against_measurements": {"summary": "Against measurements on dense films and bulk glasses of oxides and oxynitrides, this method's mean error, and its root-mean-square error in a change, were: density 1% low and 5% (45 cases); Young's modulus 18% low and 21% (29 cases); index 1% high and 3% (34 cases); dielectric constant κ 3% low and 37% (76 cases); Tauc gap 13% low and 23% (31 cases, and 1 with no value). Over amorphous materials of all sorts, they were 1% high and 2% for 50 bond lengths, and 1% high and 13% for 53 coordination numbers. No formation energy or thermal conductivity was compared.", "properties": {"density": {"bar": "met", "least_change_taken_as_resolved": "12%"}, "Young's modulus": {"bar": "missed, with an error in a change of 21% (23% among films), against a bar of 11% and 64% for predicting no change", "least_change_taken_as_resolved": "26%"}, "refractive index": {"bar": "missed, with an error in a change of 4.1% among films, against a bar of 3.5% and 19% for predicting no change", "least_change_taken_as_resolved": "7%"}, "dielectric constant κ": {"bar": "missed, with an error in a change of 37% (45% among films), against a bar of 15% and 90% for predicting no change", "least_change_taken_as_resolved": "57%"}, "Tauc gap": {"bar": "missed, with an error in a change of 23%, against a bar of 9% and 39% for predicting no change", "least_change_taken_as_resolved": "26%"}, "mean bond length": {"bar": "missed, with an error in a change of 2.7% among films, against a bar of 2% and 22% for predicting no change", "least_change_taken_as_resolved": "4%"}, "mean coordination number": {"bar": "missed, with an error in a change of 13% (15% among films), against a bar of 10% and 69% for predicting no change", "least_change_taken_as_resolved": "17%"}}}, "known_limit": "In the comparison with measurements, five of nine films with much La or Zr had a calculated κ of 1.6 to 1.8 times the measured one, though two of LaLuO₃ had a third too little. So a rise in κ that comes from adding either may not be real.", "density_g_per_cm3": {"mean": 6.654, "standard_error": 0.057, "cells": 6}, "youngs_modulus_gpa": {"mean": 99.899, "standard_error": 3.017, "cells": 6}, "refractive_index": {"mean": 1.99, "standard_error": 0.009, "cells": 4}, "static_dielectric_constant": {"mean": 20.114, "standard_error": 0.858, "cells": 4}, "tauc_gap_ev": {"mean": 5.56, "standard_error": 0.021, "cells": 4}, "mean_coordination": {"mean": 6.166, "standard_error": 0.046, "cells": 6}, "mean_bond_length_angstrom": {"mean": 2.266, "standard_error": 0.003, "cells": 6}, "formation_energy_ev_per_atom": {"mean": -3.649, "standard_error": 0.006, "cells": 6}, "reuss_lower_bound_on_youngs_modulus_gpa": 85.057, "neighbours": {"Al": {"O": {"number": 4.255, "median_distance_angstrom": 1.775}}, "Hf": {"O": {"number": 5.985, "median_distance_angstrom": 2.079}}, "La": {"O": {"number": 7.21, "median_distance_angstrom": 2.506}}, "O": {"Al": {"number": 0.59, "median_distance_angstrom": 1.775}, "Hf": {"number": 1.09, "median_distance_angstrom": 2.079}, "La": {"number": 2.057, "median_distance_angstrom": 2.506}}}, "spectrum": {"note": "Near and below the gap it includes the defect states that so fast a quench leaves.", "photon_energy_ev": [4.6, 5.1, 5.6, 6.1, 6.6, 7.1, 7.6, 8.1, 8.6], "epsilon_2": [0.0, 0.001, 0.051, 0.425, 1.513, 3.053, 3.93, 4.281, 4.526]}, "notes_on_the_results": {"remarks": ["HSE06's highest filled and lowest empty levels at Γ, which may be a defect's, lie 5.41, 5.17, 5.21, 5.00 eV apart in the cells. It puts the six levels on each side of the gap 1.17 eV further apart, on average, than r²SCAN does.", "Tauc's line is fitted to the cells' mean r²SCAN spectrum of independent electrons, raised by that much, where α is 30,000 to 200,000 cm⁻¹. α first reaches 10,000 cm⁻¹ at 5.70 eV and 100,000 cm⁻¹ at 6.35 eV.", "The cells' own indices are 2.000, 2.010, 1.973, 1.975, and those cells' mean density is 6.629 g/cm³."]}, "run_times": ["melt and quench on the learned potential PET-MAD-S 1.6 (with VASP's single points, to correct its pressure), 6 runs (98 to 101 atoms): 4,221 to 10,005 s each on 4 vCPUs (AMD EPYC, Intel Xeon).", "r²SCAN+rVV10 relaxation in VASP, 6 runs (98 to 101 atoms): 419 to 1,630 s each on 16 vCPUs (AMD EPYC, Intel Xeon).", "r²SCAN response to a field in VASP, 4 runs (98 to 101 atoms): 1,886 to 6,066 s each on 16 vCPUs (AMD EPYC, Intel Xeon).", "r²SCAN+rVV10 force constants in VASP, 4 runs (98 to 101 atoms): 1,021 to 2,102 s each on 16 vCPUs (AMD EPYC, Intel Xeon).", "r²SCAN+rVV10 elastic constants in VASP, 6 runs (98 to 101 atoms): 1,782 to 4,962 s each on 16 vCPUs (AMD EPYC, Intel Xeon).", "HSE06 levels in VASP, 4 runs (98 to 101 atoms): 327 to 574 s each on 16 vCPUs (AMD EPYC, Intel Xeon).", "r²SCAN optical spectrum in VASP, 4 runs (98 to 101 atoms): 981 to 1,222 s each on 16 vCPUs (AMD EPYC)."]}